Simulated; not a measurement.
{"formula": "Hf2S", "space_group": "P6_3/mmc", "property": "electron–phonon coupling and superconductivity", "method": {"name": "Harmonic phonons and their coupling to the electrons by linear response in PBEsol, with spin–orbit coupling, and then the isotropic Eliashberg equations, with an assumed μ* of 0.13, the conventional value (arXiv:cond-mat/9604124), which we take at the phonons' root mean square energy", "program": "dft", "known_error": "In our tests on 11 heavy superconductors it gave 0.4 to 3.4 times the measured transition temperatures, and typically 0.8 times."}, "notes": ["The mesh of phonons stands for a supercell 12 Å wide. The electrons' smearing of 0.4 eV, with which the phonons were calculated, can hide a weak charge-density wave. For the sums over the Fermi surface, the phonons and their coupling were interpolated onto a much denser mesh.", "With an eighth of the points on the mesh for the Fermi surface, λ comes out within 1%. The full mesh's density of states is within 3% of the converged one. The phonons' own mesh wasn't refined. At q = (0, 0, 0.5) and q = (0.5, 0, 0.5) in the reciprocal axes of the cell that is given, where a distortion would double the primitive cell, the phonons are merely interpolated, so an instability there could be missed.", "A transition temperature of zero means that none was found down to 0.1 K.", "It's in PBEsol since the DFT code's linear response in r²SCAN doesn't take spin–orbit coupling."], "caution": "Some of these results are doubtful; see the notes after them.", "values": {"electron_phonon_coupling_lambda": 0.32, "lambda_by_the_element_that_moves": {"Hf": 0.27, "S": 0.06}, "three_lowest_branches_share_of_lambda_percent": 33, "most_strongly_coupled_share_of_the_zone_that_gives_half_of_lambda_percent": 38, "superconducting_temperature_K": 0.0, "superconducting_temperature_at_other_mu_star_K": {"0.10": 0.14, "0.16": 0}, "superconducting_temperature_anisotropic_K": 0.0, "sommerfeld_coefficient_with_phonon_enhancement_mJ_per_K2_per_mol_of_formula_units": 4.5, "states_of_both_spins_at_fermi_level_per_eV_per_atom": 0.48, "plasma_energy_eV": 3.1, "root_mean_square_fermi_speed_1e6_m_per_s": 0.38, "coupling_weighted_logarithmic_mean_phonon_energy_meV": 15, "coupling_weighted_root_mean_square_phonon_energy_meV": 20, "lambda_times_mean_square_phonon_energy_meV2": 130, "phonon_energy_below_which_half_of_lambda_lies_meV": 14, "highest_phonon_energy_meV": 41}, "structure": {"cell": {"a": 3.381, "c": 11.74}, "sites": [["Hf", "4f", "1/3", "2/3", 0.1005], ["S", "2b", 0, 0, 0.25]], "relaxed_in": "r²SCAN", "starting_structure": "a calculated one from the Materials Project"}, "ground_state": {"method": "r²SCAN", "program": "dft", "energy_above_hull_meV_per_atom": 0, "magnetic_order": "none"}, "notes_on_the_results": {"notes": ["The values aren't for the structure given, but for the one to which it relaxes again in PBEsol without spin–orbit coupling, where its volume is 2.7% smaller."]}, "run_times": {"this_property": ["PBEsol single point, 2 runs (6 atoms): 5 s (98 k-points) and 9 s (1,125 k-points) on 4 vCPUs (AMD EPYC).", "PBEsol relaxation (6 atoms, 484 k-points, 5 steps): 11 s on 4 vCPUs (AMD EPYC).", "PBEsol+SOC DFPT electron–phonon coupling with its ground state, Boltzmann resistivity and Eliashberg equations (6 atoms, 432 k-points, 16-point q-mesh, 8,192-point fine k- and q-mesh): 2.9 h on 60 vCPUs (Intel Xeon).", "Together these used 176 vCPU-hours."]}}